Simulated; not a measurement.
{"formula": "FrPbF5", "space_group": "Imma", "property": "spin–orbit splittings at the band edges", "method": {"name": "r²SCAN with spin–orbit coupling", "program": "dft", "known_error": "In our tests on 11 semiconductors with no atom heavier than tellurium, r²SCAN's split-off energies were typically 5% under the measured ones (in Carrier and Wei, arXiv:cond-mat/0403409), while its gaps are usually too narrow, and its spin splittings have had only one test against measurement (Sakano et al., arXiv:1205.3005)."}, "notes": ["The bands, and so the gap, were made self-consistent with spin–orbit coupling, with no atom moved.", "The crystal has an inversion, which with time reversal keeps every level twofold, so no band's spins are split.", "The remaining notes are on the crystal's structure and ground state.", "Nearly all the compounds of Fr from which the hull is built are copies of like elements' compounds, so a missing competing phase is likelier than usual.", "The gap of a halide in r²SCAN is typically 25 to 35% too narrow, by our tests.", "With spin–orbit coupling a gap in r²SCAN is usually too narrow, so it needn't be nearer the real one than the gap without."], "values": {"r²SCAN_gap_without_the_coupling_eV": 3.59, "r²SCAN_gap_with_the_coupling_eV": 3.36, "valence_top_at": "Γ", "conduction_bottom_at": "Γ", "valence_spin_splitting_meV": 0, "valence_spin_splitting_coefficient_α_eV_Å": 0, "conduction_spin_splitting_meV": 0, "conduction_spin_splitting_coefficient_α_eV_Å": 0}, "structure": {"cell": {"a": 8.531, "b": 8.691, "c": 8.57}, "sites": [["Fr", "4e", 0, 0.25, 0.7217], ["Pb", "4c", 0.25, 0.25, 0.25], ["F", "4e", 0, 0.25, 0.3089], ["F", "8g", 0.25, 0.0155, 0.25], ["F", "8i", 0.2068, 0.25, 0.0165]], "relaxed_in": "r²SCAN", "starting_structure": "a guess, made by putting other elements into another crystal's structure, with its cell estimated from like compounds, by learned potentials and a fit to DFT's volumes"}, "ground_state": {"method": "r²SCAN", "program": "dft", "energy_above_hull_meV_per_atom": 0, "magnetic_order": "none"}, "notes_on_the_results": {"notes": ["Without the coupling, neither edge is a threefold level that lies clear of the other bands, so no split-off energy is given.", "The remaining notes are on the crystal's structure and ground state.", "The crystal's relaxation began in space group C2/c with 14 atoms in the primitive cell, and ended within 0.03 Å of the higher symmetry of space group Imma."]}, "run_times": {"this_property": ["r²SCAN+SOC single point with band energies (14 atoms, 3×3×3 k-mesh, with a search for the band edges over many further k-points): 2.5 min on 16 vCPUs (Intel Xeon)."]}}